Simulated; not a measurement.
{"material": "amorphous Si₀.₇Ca₀.₃O₁.₇ on Si", "family": "amorphous insulators on silicon, germanium and other cubic channels", "design": {"channel": "Si", "host": "Si", "guest": "Ca", "share": 0.3, "nitrogen": 0}, "what": "one periodic stack of amorphous Si₀.₇Ca₀.₃O₁.₇ and Si(001), with two interfaces", "formula": "Ca14O96Si121", "method": "A stack is periodic, with two abrupt interfaces on Si(001), and has no native oxide, interlayer, hydrogen or fixed charge. The insulator has just enough extra anions to take the electrons of the faces' cut bonds. The insulator was melted and quenched between the faces by the learned potential PET-MAD, with every mass set to 25 u, under restraints that keep the channel whole, its back bonds free of anions, the anions apart and the film unpolarised. Then r²SCAN relaxed it for up to about eight steps at one k-point, with the channel's inner planes held, and lined up the two sides by the potentials at their atoms. The insulator's edges are medians over 6 cells of the glass alone, which PET-MAD quenched and r²SCAN relaxed. They are from PBE0 with 1/ε∞ of exact exchange, in one snapshot of PET-MAD's zero-point and 300 K vibrations. The channel's edges are HSE06's at r²SCAN's lattice, with the valence edge raised as spin–orbit coupling raises r²SCAN's. The code is our DFT code, but for the channel's lattice and spin–orbit shift and the glass's ε∞, which are VASP's.", "check_against_measurements": {"summary": "This method failed its check, against internal photoemission from one group on 12 channels and photoemission from seven groups on silicon. Between channels, a change in the insulator's conduction edge over the channel's valence edge was 0.68 eV off (root mean square), where 0.5 was allowed and predicting no change gives 0.70. A change of insulator was 0.69 eV off for electrons, against 0.64, and 0.87 for holes, against 0.92. Without silica, both were about twice as far off as predicting no change. Against internal photoemission, the conduction edges of insulators other than silica lay 0.5 eV too low on silicon, on average, and 0.5 eV too high on germanium. Barriers for holes were 0.7 eV too high on average, and Al₂O₃'s and HfO₂'s on silicon 0.9 to 2.3 eV too high. Nine of the alloy channels weren't compared, SiGe among them. The channel's gap, which the barrier for electrons subtracts, is unchecked, as are the density, the permittivity and the bonds.", "properties": {}}, "caveats": ["The potential feels no long-range field, and it sets where the ions near the interface end up, and so the interface's dipole. Melting eight pairs again in r²SCAN moved their mean barriers by up to 0.7 eV, and the standard errors leave that out.", "A stack has a gap if r²SCAN gives it over 0.3 eV at its one k-point. The others are averaged in, and the mean is unsound if they are the majority.", "By our own rule, a cell is partly crystallised if its cations' strongest Bragg peak is over half a perfect crystal's. Glassy ones have 0.15 to 0.4 of it, and some lie between.", "The hybrid's gaps of these glasses can miss those of real films by about 2 eV either way. Silica's is 9.9 eV against a measured 8.9 (Afanas'ev and Stesmans, 2000)."], "against_photoemission": "This very pair wasn't compared. In the check's SiO₂ on Si, the insulator's conduction edge over the channel's valence edge is 0.11 eV below the median of 3 series of measurements (whose values span 0.2 eV), and the barrier for holes is 1.13 eV above the median of 5 series of measurements (whose values span 0.5 eV). This design may miss by another amount.", "this_stack": {"electron_barrier_ev": 2.364, "hole_barrier_ev": 4.743, "r2scan_gap_at_one_k_point_ev": 0.67}, "mean_of_all_stacks": {"electron_barrier_ev": 2.419, "hole_barrier_ev": 4.687, "percent_with_a_gap": 100.0}, "partly_crystallised": false, "strongest_bragg_peak_of_the_cations": 0.185, "mean_atom_of_the_channel_faces": {"bonds_to_insulator_anions": 2.0, "bonds_to_insulator_cations": 0.0, "bonds_along_the_face": 0.125, "share_with_under_four_bonds": 0.0}, "largest_force_left_ev_angstrom": 0.198, "quench_ps": 13.8, "structure_from_learned_potential": {"lattice_angstrom": [[10.88, 0.0, 0.0], [0.0, 10.88, 0.0], [0.0, 0.0, 32.686]], "sites_fractional": [["Si", 0.0347, 0.0248, 0.4086], ["Si", 0.1846, 0.1892, 0.4118], ["Si", 0.9941, 0.4591, 0.4185], ["Si", 0.2639, 0.7683, 0.4154], ["Si", 0.4677, 0.9816, 0.4164], ["Si", 0.7649, 0.2754, 0.4169], ["Si", 0.5249, 0.5524, 0.4168], ["Si", 0.7682, 0.7054, 0.4338], ["Si", 0.1196, 0.3583, 0.3718], ["Si", 0.3669, 0.1267, 0.3756], ["Si", 0.1277, 0.872, 0.3709], ["Si", 0.3714, 0.6285, 0.3728], ["Si", 0.6226, 0.388, 0.3776], ["Si", 0.8701, 0.126, 0.3754], ["Si", 0.6049, 0.8911, 0.3702], ["Si", 0.8863, 0.6166, 0.3797], ["Si", 0.9922, 0.2435, 0.3306], ["Si", 0.2516, 0.0005, 0.3314], ["Si", 0.9967, 0.7459, 0.3339], ["Si", 0.248, 0.4947, 0.3338], ["Si", 0.499, 0.255, 0.3357], ["Si", 0.7498, 0.0002, 0.3334], ["Si", 0.4974, 0.7493, 0.3314], ["Si", 0.7529, 0.5033, 0.3347], ["Si", 0.125, 0.125, 0.2912], ["Si", 0.375, 0.375, 0.2912], ["Si", 0.125, 0.625, 0.2912], ["Si", 0.375, 0.875, 0.2912], ["Si", 0.625, 0.125, 0.2912], ["Si", 0.875, 0.375, 0.2912], ["Si", 0.625, 0.625, 0.2912], ["Si", 0.875, 0.875, 0.2912], ["Si", 0.0, 0.0, 0.2496], ["Si", 0.25, 0.25, 0.2496], ["Si", 0.0, 0.5, 0.2496], ["Si", 0.25, 0.75, 0.2496], ["Si", 0.5, 0.0, 0.2496], ["Si", 0.75, 0.25, 0.2496], ["Si", 0.5, 0.5, 0.2496], ["Si", 0.75, 0.75, 0.2496], ["Si", 0.125, 0.375, 0.208], ["Si", 0.375, 0.125, 0.208], ["Si", 0.125, 0.875, 0.208], ["Si", 0.375, 0.625, 0.208], ["Si", 0.625, 0.375, 0.208], ["Si", 0.875, 0.125, 0.208], ["Si", 0.625, 0.875, 0.208], ["Si", 0.875, 0.625, 0.208], ["Si", 0.0, 0.25, 0.1664], ["Si", 0.25, 0.0, 0.1664], ["Si", 0.0, 0.75, 0.1664], ["Si", 0.25, 0.5, 0.1664], ["Si", 0.5, 0.25, 0.1664], ["Si", 0.75, 0.0, 0.1664], ["Si", 0.5, 0.75, 0.1664], ["Si", 0.75, 0.5, 0.1664], ["Si", 0.125, 0.125, 0.1248], ["Si", 0.375, 0.375, 0.1248], ["Si", 0.125, 0.625, 0.1248], ["Si", 0.375, 0.875, 0.1248], ["Si", 0.625, 0.125, 0.1248], ["Si", 0.875, 0.375, 0.1248], ["Si", 0.625, 0.625, 0.1248], ["Si", 0.875, 0.875, 0.1248], ["Si", 0.0077, 0.9947, 0.0851], ["Si", 0.2542, 0.248, 0.0813], ["Si", 0.0051, 0.494, 0.0836], ["Si", 0.2553, 0.7507, 0.0819], ["Si", 0.5022, 0.9944, 0.0803], ["Si", 0.7521, 0.247, 0.0837], ["Si", 0.5005, 0.4955, 0.0814], ["Si", 0.7479, 0.7519, 0.0831], ["Si", 0.1324, 0.3772, 0.039], ["Si", 0.3725, 0.1141, 0.0385], ["Si", 0.1205, 0.8668, 0.0412], ["Si", 0.384, 0.6299, 0.0388], ["Si", 0.6225, 0.3588, 0.0404], ["Si", 0.8894, 0.1266, 0.0457], ["Si", 0.6302, 0.8734, 0.036], ["Si", 0.8799, 0.6242, 0.0462], ["Si", 0.0251, 0.2294, 0.9999], ["Si", 0.2167, 0.0117, 0.9992], ["Si", 0.9937, 0.7384, 0.9987], ["Si", 0.2256, 0.539, 0.001], ["Si", 0.5003, 0.229, 0.995], ["Si", 0.8014, 0.9743, 0.006], ["Si", 0.5385, 0.7151, 0.9926], ["Si", 0.7419, 0.5098, 0.009], ["Si", 0.6141, 0.3523, 0.6988], ["Si", 0.0485, 0.1155, 0.7657], ["O", 0.8864, 0.8807, 0.8978], ["O", 0.8063, 0.9536, 0.827], ["Si", 0.5245, 0.2391, 0.7785], ["Si", 0.1475, 0.2057, 0.5089], ["O", 0.3007, 0.245, 0.6637], ["O", 0.1724, 0.8448, 0.7522], ["O", 0.4024, 0.7138, 0.6776], ["Si", 0.6622, 0.9303, 0.6476], ["O", 0.0884, 0.0607, 0.8113], ["O", 0.8752, 0.3702, 0.4295], ["O", 0.2894, 0.6132, 0.7629], ["O", 0.7347, 0.6557, 0.7598], ["O", 0.8574, 0.4385, 0.749], ["O", 0.9243, 0.1777, 0.59], ["Si", 0.2026, 0.3789, 0.864], ["Si", 0.9169, 0.2809, 0.5561], ["Si", 0.2413, 0.1126, 0.6464], ["O", 0.7556, 0.6671, 0.5586], ["O", 0.825, 0.0506, 0.495], ["O", 0.0063, 0.6267, 0.6086], ["O", 0.3, 0.8102, 0.8159], ["Si", 0.8563, 0.3562, 0.937], ["Ca", 0.3777, 0.867, 0.6228], ["O", 0.5033, 0.0363, 0.4601], ["Ca", 0.5506, 0.7199, 0.7216], ["Si", 0.9802, 0.7674, 0.9056], ["O", 0.5843, 0.1118, 0.7599], ["O", 0.7879, 0.2703, 0.5307], ["O", 0.79, 0.0559, 0.9638], ["O", 0.5258, 0.351, 0.6576], ["O", 0.7047, 0.0542, 0.892], ["Si", 0.1906, 0.5285, 0.7887], ["Si", 0.0243, 0.5353, 0.569], ["O", 0.6416, 0.6073, 0.9918], ["O", 0.932, 0.1116, 0.8715], ["O", 0.2787, 0.2428, 0.5318], ["O", 0.4608, 0.9053, 0.7418], ["O", 0.3477, 0.905, 0.885], ["O", 0.3836, 0.2079, 0.7883], ["Si", 0.7825, 0.5532, 0.7275], ["Si", 0.7286, 0.1625, 0.5028], ["Si", 0.3123, 0.5152, 0.577], ["Si", 0.6957, 0.127, 0.9351], ["O", 0.1154, 0.649, 0.8045], ["O", 0.8986, 0.8309, 0.5153], ["O", 0.8638, 0.6143, 0.6927], ["O", 0.3669, 0.8752, 0.423], ["Ca", 0.8678, 0.1691, 0.6579], ["O", 0.0044, 0.9667, 0.4544], ["O", 0.5153, 0.7237, 0.9427], ["Ca", 0.2878, 0.3035, 0.7354], ["Si", 0.3748, 0.4178, 0.9338], ["O", 0.5681, 0.9117, 0.6113], ["O", 0.1578, 0.8297, 0.6059], ["O", 0.2204, 0.7108, 0.4566], ["Si", 0.8526, 0.6873, 0.5228], ["O", 0.3204, 0.6204, 0.6122], ["O", 0.1611, 0.051, 0.8894], ["O", 0.4141, 0.3193, 0.9674], ["O", 0.3563, 0.389, 0.6003], ["Si", 0.3047, 0.6187, 0.6623], ["O", 0.6181, 0.2926, 0.8118], ["O", 0.9801, 0.82, 0.6569], ["O", 0.7866, 0.6432, 0.4794], ["O", 0.1211, 0.8166, 0.8996], ["O", 0.1798, 0.2185, 0.4612], ["Si", 0.9673, 0.3933, 0.777], ["Si", 0.0823, 0.7364, 0.6342], ["O", 0.3137, 0.3495, 0.8945], ["O", 0.3229, 0.4733, 0.6769], ["O", 0.1235, 0.1241, 0.9856], ["O", 0.5998, 0.0175, 0.6846], ["Si", 0.3814, 0.3627, 0.6477], ["O", 0.3904, 0.5542, 0.5389], ["O", 0.5672, 0.1425, 0.9593], ["Ca", 0.8507, 0.8204, 0.7137], ["O", 0.7394, 0.269, 0.9238], ["O", 0.9509, 0.4579, 0.8215], ["O", 0.4972, 0.4869, 0.9157], ["O", 0.6867, 0.7939, 0.6703], ["O", 0.9348, 0.4182, 0.5768], ["O", 0.0927, 0.1052, 0.6491], ["O", 0.2926, 0.0963, 0.5994], ["Ca", 0.7932, 0.6644, 0.6295], ["O", 0.1174, 0.6369, 0.9966], ["O", 0.979, 0.6102, 0.5293], ["O", 0.7023, 0.914, 0.7499], ["Si", 0.2896, 0.1018, 0.5505], ["Si", 0.5215, 0.9887, 0.5081], ["Ca", 0.7068, 0.7712, 0.8193], ["Si", 0.0747, 0.1192, 0.8573], ["O", 0.6468, 0.6185, 0.8749], ["O", 0.8117, 0.4572, 0.9684], ["O", 0.7004, 0.2212, 0.4579], ["O", 0.9539, 0.0321, 0.7398], ["O", 0.6545, 0.4979, 0.706], ["O", 0.0801, 0.4861, 0.4555], ["O", 0.1102, 0.4815, 0.8828], ["O", 0.0247, 0.2763, 0.5207], ["Si", 0.2197, 0.9263, 0.9084], ["Si", 0.832, 0.9966, 0.8723], ["O", 0.53, 0.8513, 0.8328], ["O", 0.254, 0.946, 0.9559], ["O", 0.1638, 0.6643, 0.6693], ["O", 0.7982, 0.9883, 0.638], ["O", 0.5621, 0.8505, 0.5095], ["Si", 0.973, 0.5131, 0.8675], ["Si", 0.2176, 0.7418, 0.7818], ["O", 0.9671, 0.2432, 0.7771], ["O", 0.9642, 0.7071, 0.9493], ["O", 0.8934, 0.8638, 0.9962], ["O", 0.7939, 0.8528, 0.4424], ["O", 0.4086, 0.6733, 0.8735], ["Ca", 0.2611, 0.5326, 0.4827], ["Ca", 0.993, 0.9804, 0.5972], ["Si", 0.4057, 0.8091, 0.8522], ["O", 0.7293, 0.2656, 0.6961], ["O", 0.9697, 0.2799, 0.9552], ["Ca", 0.7816, 0.0937, 0.7791], ["O", 0.9459, 0.6583, 0.8718], ["O", 0.1212, 0.2599, 0.8536], ["O", 0.6109, 0.101, 0.5242], ["O", 0.2777, 0.5094, 0.9543], ["Ca", 0.5632, 0.651, 0.516], ["O", 0.627, 0.6692, 0.4214], ["O", 0.2554, 0.4388, 0.8215], ["Ca", 0.12, 0.9426, 0.6968], ["Si", 0.8788, 0.9244, 0.4771], ["Si", 0.5252, 0.6335, 0.9022], ["O", 0.299, 0.0001, 0.6708], ["Ca", 0.6572, 0.4072, 0.8665], ["O", 0.8758, 0.4277, 0.8934], ["Ca", 0.3199, 0.0048, 0.7785], ["O", 0.1676, 0.4985, 0.5624], ["O", 0.4719, 0.5276, 0.4611], ["O", 0.3919, 0.0118, 0.533], ["Si", 0.5813, 0.9836, 0.7325], ["O", 0.5127, 0.3268, 0.7363], ["O", 0.1736, 0.1348, 0.7413], ["O", 0.1501, 0.0674, 0.5315], ["O", 0.1072, 0.4343, 0.7605]]}, "structure_after_r2scan": {"lattice_angstrom": [[10.88, 0.0, 0.0], [0.0, 10.88, 0.0], [0.0, 0.0, 32.686]], "sites_fractional": [["Si", 0.0367, 0.0315, 0.4087], ["Si", 0.1892, 0.1904, 0.4123], ["Si", 0.9978, 0.4613, 0.4205], ["Si", 0.2625, 0.7734, 0.4162], ["Si", 0.4681, 0.9821, 0.4178], ["Si", 0.7673, 0.2831, 0.416], ["Si", 0.526, 0.5574, 0.4173], ["Si", 0.7703, 0.7133, 0.4339], ["Si", 0.124, 0.3616, 0.373], ["Si", 0.3698, 0.1278, 0.3754], ["Si", 0.128, 0.8765, 0.3717], ["Si", 0.3703, 0.632, 0.3741], ["Si", 0.6238, 0.3936, 0.378], ["Si", 0.8713, 0.1308, 0.3762], ["Si", 0.6067, 0.8928, 0.3709], ["Si", 0.8888, 0.6202, 0.3805], ["Si", 0.9957, 0.2465, 0.3312], ["Si", 0.2529, 0.0013, 0.3314], ["Si", 0.9988, 0.7485, 0.3342], ["Si", 0.2502, 0.4972, 0.3339], ["Si", 0.5018, 0.2573, 0.3357], ["Si", 0.7525, 0.0022, 0.3339], ["Si", 0.498, 0.7494, 0.3321], ["Si", 0.755, 0.5062, 0.3349], ["Si", 0.125, 0.125, 0.2912], ["Si", 0.375, 0.375, 0.2912], ["Si", 0.125, 0.625, 0.2912], ["Si", 0.375, 0.875, 0.2912], ["Si", 0.625, 0.125, 0.2912], ["Si", 0.875, 0.375, 0.2912], ["Si", 0.625, 0.625, 0.2912], ["Si", 0.875, 0.875, 0.2912], ["Si", 0.0, 0.0, 0.2496], ["Si", 0.25, 0.25, 0.2496], ["Si", 0.0, 0.5, 0.2496], ["Si", 0.25, 0.75, 0.2496], ["Si", 0.5, 0.0, 0.2496], ["Si", 0.75, 0.25, 0.2496], ["Si", 0.5, 0.5, 0.2496], ["Si", 0.75, 0.75, 0.2496], ["Si", 0.125, 0.375, 0.208], ["Si", 0.375, 0.125, 0.208], ["Si", 0.125, 0.875, 0.208], ["Si", 0.375, 0.625, 0.208], ["Si", 0.625, 0.375, 0.208], ["Si", 0.875, 0.125, 0.208], ["Si", 0.625, 0.875, 0.208], ["Si", 0.875, 0.625, 0.208], ["Si", 0.0, 0.25, 0.1664], ["Si", 0.25, 0.0, 0.1664], ["Si", 0.0, 0.75, 0.1664], ["Si", 0.25, 0.5, 0.1664], ["Si", 0.5, 0.25, 0.1664], ["Si", 0.75, 0.0, 0.1664], ["Si", 0.5, 0.75, 0.1664], ["Si", 0.75, 0.5, 0.1664], ["Si", 0.125, 0.125, 0.1248], ["Si", 0.375, 0.375, 0.1248], ["Si", 0.125, 0.625, 0.1248], ["Si", 0.375, 0.875, 0.1248], ["Si", 0.625, 0.125, 0.1248], ["Si", 0.875, 0.375, 0.1248], ["Si", 0.625, 0.625, 0.1248], ["Si", 0.875, 0.875, 0.1248], ["Si", 0.0069, 0.9966, 0.0854], ["Si", 0.252, 0.2481, 0.0816], ["Si", 0.0029, 0.4946, 0.084], ["Si", 0.2552, 0.7509, 0.0822], ["Si", 0.5006, 0.9955, 0.0805], ["Si", 0.7496, 0.2487, 0.0836], ["Si", 0.4995, 0.4956, 0.0819], ["Si", 0.7453, 0.7533, 0.0837], ["Si", 0.1271, 0.3745, 0.0394], ["Si", 0.368, 0.1135, 0.0385], ["Si", 0.1198, 0.8679, 0.0417], ["Si", 0.3825, 0.6275, 0.0391], ["Si", 0.6174, 0.3592, 0.0402], ["Si", 0.8857, 0.1268, 0.0464], ["Si", 0.626, 0.8724, 0.0359], ["Si", 0.8747, 0.6241, 0.0474], ["Si", 0.0211, 0.2259, 0.0002], ["Si", 0.2145, 0.0104, 0.9989], ["Si", 0.9912, 0.7389, 0.0015], ["Si", 0.2208, 0.5371, 0.0031], ["Si", 0.4913, 0.2316, 0.9955], ["Si", 0.7985, 0.9728, 0.0076], ["Si", 0.5345, 0.7126, 0.9933], ["Si", 0.7364, 0.511, 0.0102], ["Si", 0.6069, 0.3741, 0.6945], ["Si", 0.0394, 0.1291, 0.7677], ["O", 0.8855, 0.8871, 0.9065], ["O", 0.8012, 0.9308, 0.8341], ["Si", 0.5311, 0.2446, 0.7741], ["Si", 0.1585, 0.2052, 0.5097], ["O", 0.2922, 0.2564, 0.6637], ["O", 0.1631, 0.8491, 0.7461], ["O", 0.3915, 0.7224, 0.6838], ["Si", 0.6809, 0.9328, 0.6444], ["O", 0.0764, 0.07, 0.8125], ["O", 0.8787, 0.3728, 0.4316], ["O", 0.2669, 0.6118, 0.7613], ["O", 0.7308, 0.6629, 0.7608], ["O", 0.8253, 0.4362, 0.7539], ["O", 0.9214, 0.1906, 0.5869], ["Si", 0.1841, 0.3859, 0.8648], ["Si", 0.9223, 0.2932, 0.5527], ["Si", 0.2332, 0.1227, 0.6483], ["O", 0.7612, 0.6799, 0.5605], ["O", 0.828, 0.0646, 0.4932], ["O", 0.0102, 0.637, 0.6085], ["O", 0.3002, 0.8146, 0.8084], ["Si", 0.8501, 0.3542, 0.9391], ["Ca", 0.3714, 0.8794, 0.6316], ["O", 0.5053, 0.0401, 0.4613], ["Ca", 0.5573, 0.7399, 0.7207], ["Si", 0.9757, 0.7688, 0.9091], ["O", 0.617, 0.1331, 0.755], ["O", 0.7938, 0.2859, 0.5271], ["O", 0.7828, 0.0577, 0.9661], ["O", 0.5143, 0.3677, 0.6549], ["O", 0.6956, 0.0508, 0.8949], ["Si", 0.1637, 0.5382, 0.7885], ["Si", 0.0278, 0.5522, 0.5671], ["O", 0.6409, 0.6076, 0.9891], ["O", 0.9164, 0.1108, 0.871], ["O", 0.2853, 0.2433, 0.5352], ["O", 0.4878, 0.9383, 0.7259], ["O", 0.334, 0.9105, 0.8801], ["O", 0.3919, 0.197, 0.7784], ["Si", 0.7695, 0.5546, 0.7289], ["Si", 0.7307, 0.1755, 0.501], ["Si", 0.313, 0.5367, 0.578], ["Si", 0.6875, 0.1268, 0.9376], ["O", 0.0982, 0.6667, 0.803], ["O", 0.8972, 0.8486, 0.5164], ["O", 0.8615, 0.6063, 0.6958], ["O", 0.3704, 0.8746, 0.4265], ["Ca", 0.8323, 0.1694, 0.6497], ["O", 0.0088, 0.9741, 0.455], ["O", 0.502, 0.7252, 0.9434], ["Ca", 0.2839, 0.321, 0.7363], ["Si", 0.3611, 0.4193, 0.9339], ["O", 0.5584, 0.9248, 0.6188], ["O", 0.1512, 0.8479, 0.6154], ["O", 0.2136, 0.7184, 0.4574], ["Si", 0.8531, 0.7042, 0.5235], ["O", 0.3184, 0.6355, 0.6156], ["O", 0.1455, 0.0526, 0.8911], ["O", 0.4065, 0.3185, 0.9658], ["O", 0.3421, 0.4051, 0.6004], ["Si", 0.298, 0.6267, 0.6656], ["O", 0.603, 0.3003, 0.8126], ["O", 0.9676, 0.8103, 0.6631], ["O", 0.7869, 0.6566, 0.4808], ["O", 0.1157, 0.8155, 0.9001], ["O", 0.196, 0.212, 0.4625], ["Si", 0.9433, 0.3994, 0.7796], ["Si", 0.0763, 0.7422, 0.6386], ["O", 0.2988, 0.3561, 0.8936], ["O", 0.3153, 0.4809, 0.6789], ["O", 0.1198, 0.1216, 0.9855], ["O", 0.6718, 0.0427, 0.6819], ["Si", 0.3693, 0.3751, 0.6472], ["O", 0.3973, 0.576, 0.5415], ["O", 0.5581, 0.1412, 0.9608], ["Ca", 0.8567, 0.8063, 0.7219], ["O", 0.7311, 0.2689, 0.9262], ["O", 0.9319, 0.4691, 0.8237], ["O", 0.4806, 0.4918, 0.9153], ["O", 0.6989, 0.8046, 0.6715], ["O", 0.9437, 0.4306, 0.5728], ["O", 0.0859, 0.1154, 0.646], ["O", 0.297, 0.0929, 0.6033], ["Ca", 0.8046, 0.6745, 0.6313], ["O", 0.1161, 0.6385, 0.0003], ["O", 0.9828, 0.6321, 0.5289], ["O", 0.7127, 0.9212, 0.752], ["Si", 0.2969, 0.103, 0.5539], ["Si", 0.5293, 0.9984, 0.5094], ["Ca", 0.6999, 0.7559, 0.8244], ["Si", 0.0616, 0.1228, 0.8589], ["O", 0.6332, 0.6191, 0.8761], ["O", 0.8143, 0.4534, 0.9721], ["O", 0.6961, 0.2301, 0.4564], ["O", 0.9478, 0.0386, 0.7435], ["O", 0.6374, 0.5196, 0.7059], ["O", 0.0843, 0.4845, 0.458], ["O", 0.0955, 0.4909, 0.8839], ["O", 0.0346, 0.2766, 0.5196], ["Si", 0.2123, 0.9283, 0.9074], ["Si", 0.8245, 0.9901, 0.8776], ["O", 0.5251, 0.8496, 0.8296], ["O", 0.2519, 0.9466, 0.9547], ["O", 0.1555, 0.6629, 0.6722], ["O", 0.8079, 0.9752, 0.6224], ["O", 0.5763, 0.8624, 0.512], ["Si", 0.9562, 0.5196, 0.8702], ["Si", 0.2056, 0.7488, 0.7776], ["O", 0.9511, 0.2501, 0.7814], ["O", 0.9652, 0.7022, 0.9519], ["O", 0.8918, 0.8648, 0.9963], ["O", 0.7963, 0.8616, 0.4424], ["O", 0.3978, 0.6817, 0.8718], ["Ca", 0.2644, 0.545, 0.4832], ["Ca", 0.9944, 0.995, 0.5876], ["Si", 0.3963, 0.815, 0.8478], ["O", 0.7287, 0.3033, 0.6851], ["O", 0.9648, 0.2751, 0.9551], ["Ca", 0.7872, 0.0804, 0.79], ["O", 0.9292, 0.6651, 0.8746], ["O", 0.1013, 0.266, 0.8571], ["O", 0.6162, 0.1144, 0.5247], ["O", 0.2645, 0.5083, 0.9554], ["Ca", 0.5683, 0.6618, 0.5142], ["O", 0.6278, 0.6757, 0.423], ["O", 0.2286, 0.4439, 0.8205], ["Ca", 0.0857, 0.9623, 0.6936], ["Si", 0.8799, 0.9364, 0.4763], ["Si", 0.5092, 0.6382, 0.9023], ["O", 0.2831, 0.0192, 0.6793], ["Ca", 0.642, 0.4068, 0.8689], ["O", 0.8633, 0.4303, 0.8958], ["Ca", 0.3203, 0.0087, 0.7542], ["O", 0.1721, 0.5225, 0.5601], ["O", 0.4735, 0.5347, 0.4623], ["O", 0.4017, 0.0172, 0.5362], ["Si", 0.6171, 0.0062, 0.727], ["O", 0.516, 0.3374, 0.7336], ["O", 0.159, 0.1594, 0.7419], ["O", 0.1571, 0.0681, 0.5345], ["O", 0.0767, 0.4475, 0.7609]]}, "definitions": "The barrier for holes is the channel's valence edge less the insulator's, and that for electrons is the insulator's conduction edge less the channel's. By our own rule, the glass's valence edge passes over one filled level for every 20 anions, which in oxides usually puts it 0.2 to 0.7 eV under the highest, and with nitrogen can put it further. Its conduction edge passes over up to as many empty levels that are spread over fewer than ten atoms.", "run_times": ["r²SCAN and HSE06 on the channel's crystal in our DFT code (8 atoms): 26 s on 16 vCPUs (Intel Xeon).", "melt, quench and vibrations of the glass with PET-MAD, 6 runs (116 atoms): 2,373 to 3,043 s each on 4 vCPUs (AMD EPYC).", "r²SCAN relaxation of the glass in our DFT code, 6 runs (116 atoms): 282 to 1,093 s each on 16 vCPUs (AMD EPYC, Intel Xeon).", "levels of the glass in our DFT code, once with HSE06 and twice with dielectric-dependent PBE0, 6 runs (116 atoms): 269 to 482 s each on 16 vCPUs (AMD EPYC, Intel Xeon).", "melt and quench of the insulator on the channel with PET-MAD, 10 runs (231 atoms): 1,074 to 1,329 s each on 16 vCPUs (AMD EPYC).", "r²SCAN relaxation of the stack in our DFT code, 10 runs (231 atoms): 132 to 543 s each on 16 vCPUs (AMD EPYC, Intel Xeon)."]}